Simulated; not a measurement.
{"formula": "TiTaFe2", "space_group": "Fm-3m", "property": "relaxed structure and formation energy", "method": {"name": "r²SCAN", "program": "dft", "known_error": "On magnetic metals in our tests, it missed measured formation enthalpies by 0.08 eV per atom and volumes by 2% on average. Its competing phases and elements may have used any of our builds. Put on one zero, their energies agreed within 0.13 meV per atom in nine of ten, but about one magnetic run in fifty ended in another state."}, "notes": ["A learned potential took the relaxation's first steps, and DFT finished it. No distortion of lower symmetry was looked for, except any that an order of spins or orbitals brings, so the crystal may be unstable against one.", "The values with spin–orbit coupling rest on a further run, with no atom moved and the spins started along c. All the others leave it out.", "The hull is built from a list of measured and predicted phases of these elements, in the same method. Most of those were relaxed by a learned potential and then loosely by DFT, which in a few left the potential's cell as it was.", "In our tests the cohesive energies of 22 transition metals missed by 0.4 eV per atom on average, and a compound carries its elements' errors in proportion.", "The states at the Fermi level are averaged over about 0.1 eV.", "The formation energy is relative to ω-Ti (lower in r²SCAN than its usual form), bcc Ta and ferromagnetic bcc Fe.", "Our list of phases has no other structure of this formula, so none was compared.", "The relaxed crystal is itself among the listed phases, one from the Materials Project.", "r²SCAN puts the magnetic metals Cr, Fe and Co too low in energy beside many of their compounds, so one that has been made can seem unstable, most of all where that element is among its competing phases. In our tests, the formation energies of CoSb, Co₂P, Zr₂Co, HfCo₂, FeGe, FeSi and Cr₃Si lay about 0.1 to 0.2 eV per atom above measured ones, but those of Pt's alloys with Cr or Fe (CrPt₃, FePt, FePt₃ and Fe₃Pt) lay about as far below.", "r²SCAN can give a metal moments that are too large, or that the real one lacks, and can choose the wrong order."], "values": {"formation_energy_eV_per_atom": -0.137, "energy_above_hull_meV_per_atom": 29, "cohesive_energy_eV_per_atom": 5.63, "band_gap_eV": 0.0, "states_at_fermi_level_per_eV_per_atom": 0.51, "unenhanced_sommerfeld_coefficient_mJ_per_K2_per_mol_of_atoms": 1.19, "density_g_per_cm3": 10.29, "volume_Å3_per_atom": 13.74, "magnetic_order": "ferrimagnetic", "kind_of_order_is_decided_in_this_method": true, "net_moment_μB_per_formula_unit": 1.05, "formation_energy_with_spin_orbit_eV_per_atom": -0.144, "band_gap_with_spin_orbit_eV": 0.0, "states_at_fermi_level_with_spin_orbit_per_eV_per_atom": 0.51, "dimensions_of_bonding": 3, "is_polar": false, "nearest_neighbours_Å": {"Ta–Fe": 2.61, "Ti–Fe": 2.61}, "neighbours": {"Ti": "8 Fe at 2.61 Å and 6 Ta at 3.02 Å", "Ta": "8 Fe at 2.61 Å and 6 Ti at 3.02 Å", "Fe": "4 Ti at 2.61 Å, 4 Ta at 2.61 Å and 6 Fe at 3.02 Å"}, "lowest_mixture_of_other_formulas": [{"formula": "TiFe2", "space_group": "Fd-3m", "share_of_atoms": 0.75, "formation_energy_eV_per_atom": -0.218, "structure_is_by_analogy": true}, {"formula": "Ta", "space_group": "P-42_1m", "share_of_atoms": 0.25, "formation_energy_eV_per_atom": -0.01, "lies_below_the_elements_reference": true, "structure_is_from": "the Materials Project"}], "energy_above_that_mixture_meV_per_atom": 29}, "structure": {"cell": {"a": 6.036}, "sites": [["Ti", "4a", 0, 0, 0], ["Ta", "4b", 0.5, 0.5, 0.5], ["Fe", "8c", 0.25, 0.25, 0.25]], "relaxed_in": "r²SCAN", "before_relaxation": {"source": "a calculated one from the Materials Project", "space_group": "Fm-3m", "cell": {"a": 6.029}, "sites": [["Ti", "4a", 0, 0, 0], ["Ta", "4b", 0.5, 0.5, 0.5], ["Fe", "8c", 0.25, 0.25, 0.25]]}}, "notes_on_the_results": {"notes": ["The TiFe₂ in the mixture lies 7 meV per atom below a measured form, which is in space group P6_3/mmc (COD 1539904)."]}, "run_times": {"relaxation_and_ground_state": ["The learned potential PET-OMat, first guess at the structure, which DFT may not use (4 atoms): 7 s on 4 vCPUs (AMD EPYC).", "r²SCAN single point, 3 runs (4 atoms, spin-polarised): from 10 s (6×6×6 k-mesh) to 12 s (9×9×9 k-mesh, light settings) on 4 vCPUs (AMD EPYC), summing to 32 s.", "r²SCAN relaxation, 2 runs (4 atoms, 9×9×9 k-mesh, spin-polarised, 6 steps): 11 to 12 s each on 4 vCPUs (AMD EPYC).", "r²SCAN relaxation, 4 runs (spin-polarised): from 9 s (4 atoms, 16×16×16 k-mesh, 5 steps) to 12 s (8 atoms, 360 k-points, 6 steps) on 16 vCPUs (AMD EPYC), summing to 40 s.", "r²SCAN single point, 15 runs (light settings): from 4 s (4 atoms, 9×9×9 k-mesh) to 22 s (8 atoms, 512 k-points, spin-polarised) on 4 vCPUs (AMD EPYC), summing to 2.9 min.", "r²SCAN single point (8 atoms, 2,048 k-points, spin-polarised): 28 s on 16 vCPUs (AMD EPYC).", "r²SCAN single point with band energies (4 atoms, 16×16×16 k-mesh, bands at 132 k-points, spin-polarised): 16 s on 4 vCPUs (AMD EPYC).", "r²SCAN single point with density of states (4 atoms, 14×14×14 k-mesh, spin-polarised): 22 s on 4 vCPUs (AMD EPYC).", "r²SCAN+SOC single point with density of states (4 atoms, 14×14×14 k-mesh): 23 s on 16 vCPUs (AMD EPYC).", "Together these used 42 vCPU-minutes."]}}